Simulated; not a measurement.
{"film": "amorphous In–Ga–Zn oxide (In:Ga:Zn = 3:1:2)", "defect": "one added F", "series": "Added F atoms in amorphous In–Ga–Zn oxide (In:Ga:Zn = 3:1:2), from site to site", "method": "Plane-wave PAW DFT in our DFT code, at the one k-point (¼, ¼, ¼) and at the film's own fixed lattice. r²SCAN found the structures, with the middle of a smooth cutoff at 330 eV in the searches and then at 540 eV. HSE06, DD-PBE0 and HISS are single points at those structures, at 510 eV. DD-PBE0 has 1/ε∞ = 0.26 of exact exchange, by the film's calculated ε∞, and HISS is a double range-separated hybrid. An even number of electrons was relaxed without spin, and then tested for a lower magnetic state in r²SCAN, but not in the hybrids. \"HSE06, relaxed\" is no single point, but has each structure converged again in HSE06. At each charge DFT relaxed starting structures about the site. Where a first round of those gave a form of the wanted sort, with an even number of electrons, a learned potential proposed more. The lowest form of that sort was taken, which needn't be the lowest in the cell. Where hops were searched, it then settled, step by step, into any lower minimum that it reaches with its charge kept, either over less than 0.2 eV or, if that minimum is no hop away, by a way no higher than its lowest hop. The film wasn't annealed about it. Only the ion F⁻ was searched, between the film's atoms or in the place of an O that it pushes out. The first starts lay within about 3.5 Å of the chosen O, and were followed wherever they relaxed to. A formation energy has the Fermi level at the same method's conduction edge, counts F from ½F₂ at rest, and has Kumagai and Oba's correction for a charge's images. The edges are from a 2×2×2 mesh through Γ. Electrons that spread over more than a quarter of the atoms are the band's, and give no value. Atoms' charges and spins, lengths and harmonic wavenumbers are r²SCAN's, the last with all but the defect's own atoms held. A free energy adds the ideal gases, those atoms' modes and an O₂'s spin states, less the chosen O's three modes for each O of the film that those atoms include or replace, and no other change in the film's vibrations or edges. To see whether the glass itself had relaxed, each of r²SCAN's forms was undone and relaxed, which can miss a gain. A form one hop away wasn't, and may include one. It's the end of a hop that was recorded, and others may end lower. In, Ga and Zn count as bonded to O, F or N within 2.65, 2.35 and 2.5 Å, and to Cl within 0.35 more. Two anions are bonded within 2.1 Å, or 2.3 with Cl. A metal's count of O leaves out an added O₂. Its bond to O is broken or made if it passes that length by 0.15 Å on both sides. Coordinates are in Å from the middle of the defect's anions, or from the O that has most of a lone hole, as are a form's distances to the chosen site and to other forms. The film's change leaves out any atom that is added or taken out, with its bonds.", "film's_making": "The film is modelled by 7 cubic, periodic and stoichiometric cells of 168 atoms, with no surface and no hydrogen of their own. A learned potential cooled each from a melt, at 10 K/ps from 1,900 to 700 K, at no pressure. 1 more of this film's cells was dropped for beginning to crystallise. r²SCAN relaxed the cells to zero pressure, though a cube keeps a shear stress of about 1 GPa, and aged them: it put a vacancy (neutral, and +2) or a proton at each O, or a hydride beside each metal atom, relaxed, undid that and relaxed again, and kept any form that was over 0.04 eV lower with no O–O or metal–metal bond. A wider search can still find lower ones. A sputtered or ALD film isn't made so, and its structure may differ.", "known_errors": "At 30 sites of ten such defects in three compositions, r²SCAN's search was repeated with up to twice the starts and other random shakes. Of their 55 forms, 51 kept their energy within 0.05 eV. The other four differed by 0.3 to 0.5 eV (20 to 35% of r²SCAN's mean gap), two each way, so a search can miss a lower form. In cells four times as large, relaxed again in r²SCAN at the lower cutoff and with no new search, 55 formation energies moved by 0.13 eV, and 39 levels by 0.12 (root mean squares; both about 9% of that gap). Those of charged added O, of two holes and of two trapped electrons moved by up to 0.5. At the same structures, 16 r²SCAN levels differed in VASP by 0.04 eV, and 47 formation energies by 0.08 (root mean squares; 3 and 6% of that gap).", "lab_check": "No energy or level of this defect in an amorphous film was compared with a measurement, so those and their trends with composition are unchecked. In crystals, the enthalpies of making ZnF₂ and GaF₃ from their metals' oxides and F₂, with O₂ given off, were compared with measured ones, at 298 K and with r²SCAN's harmonic modes. HSE06's were 2.5% off (0.05 eV for each F; a root mean square), within our bar of 0.2 eV, r²SCAN's and DD-PBE0's 3%, and HISS's 6%. HSE06's gap of amorphous InGaZnO₄ is 21% under measured ones, and DD-PBE0's and HISS's are 8 to 9% over.", "cell": {"atoms": "In36 Ga12 Zn24 O96", "side_Å": 12.97, "film's_density_g/cm³": 6.19}, "site": "cell 1, site 154, an O that was chosen at random, apart from its cell's others", "cell's_gap_eV": {"r²SCAN": 0.98, "HSE06": 2.08, "DD-PBE0": 2.86, "HISS": 2.97, "HSE06, relaxed": 2.13}, "calculated_static_permittivity_in_the_correction": 13.9, "charges": [{"charge": "−1", "starting_structures": "45", "it_is": "a fluoride ion", "its_anions": [{"atom": "F", "its_metals_(and_how_many_O_each_has)": "Zn at 2.01 Å (3 O), Zn at 2.17 Å (4 O)", "Bader_charge_e": -0.82}], "from_the_chosen_site_Å": 5.02, "film's_change": {"furthest_move": "O by 1.80 Å", "move_over_0.5_Å": "2 O", "bonds_broken": "1 Zn–O", "bonds_made": "1 Ga–O and 1 Zn–O"}, "atoms_within_3.5_Å_xyz": "F 0.00 0.00 0.00; Zn -1.07 1.69 -0.19; Zn 0.11 -1.90 -1.05; O -1.59 -2.37 -0.33; O 0.73 -0.96 -2.66; O -0.61 1.52 2.46; Zn -1.07 -2.31 1.54; In 2.36 -1.47 1.07; O 2.09 0.42 2.23; O 3.08 -0.34 -0.63; Zn -0.60 0.47 -3.08; In 1.20 2.39 1.71; O 0.17 3.19 -0.03; O -1.41 1.97 -2.09; O 0.84 -2.11 2.36; O 1.52 -2.95 -0.26; In 0.34 -0.18 3.31; O -2.82 1.73 0.54; Ga 2.39 -0.09 -2.36; Zn -3.13 -1.34 -0.39; O -1.59 -1.03 2.91", "its_own_atoms'_wavenumbers_cm⁻¹": [320, 190, 152], "formation_energy_eV": {"r²SCAN": -2.86, "HSE06": -2.86, "DD-PBE0": -3.22, "HISS": -3.5, "HSE06, relaxed": -2.88}, "of_which_the_images'_correction_in_r²SCAN_eV": 0.08, "to_add_for_a_free_energy_eV": {"against": "1 bar of F₂", "100 °C": 0.3}}], "note_on_the_runs": "A run of rough relaxations has up to four, with the time of all and the steps of the longest.", "run_times": ["rough r²SCAN relaxations of a search, in our DFT code, 13 runs (168 to 169 atoms): 82 to 1,881 s each on 4 vCPUs (AMD EPYC, Intel Xeon).", "relaxations with a learned potential, and not DFT (169 atoms): 7 s on one shared H100.", "r²SCAN relaxation and single point, in our DFT code (169 atoms): 473 s on 8 vCPUs (Intel Xeon).", "single points in HSE06, DD-PBE0, HISS, with the search for lower states, in our DFT code (169 atoms): 48 s on one H100.", "HSE06 relaxation and single point, in our DFT code (169 atoms): 26 s on one H100.", "r²SCAN force constants by finite differences, in our DFT code, 2 runs (168 to 169 atoms): 280 to 700 s each on 8 vCPUs (AMD EPYC, Intel Xeon).", "the molecule F₂ in each method, with its modes, in our DFT code (2 atoms): 148 s on 8 vCPUs (AMD EPYC).", "rough r²SCAN relaxations of a search, in our DFT code (168 atoms): 13 s on one H200.", "r²SCAN relaxation and single point, in our DFT code (168 atoms): 13 s on one H200.", "single points in HSE06, DD-PBE0, HISS, with the search for lower states, in our DFT code (168 atoms): 37 s on one H200.", "HSE06 relaxation and single point, in our DFT code (168 atoms): 23 s on one H200.", "single points in r²SCAN, HSE06, DD-PBE0, HISS, with the search for lower states, in our DFT code (168 atoms): 118 s on one H200.", "single points in HSE06, with the search for lower states, in our DFT code (168 atoms): 37 s on one H200."]}